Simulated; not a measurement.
{"material": "amorphous SiO₂/largely crystalline HfO₂ with an oxide layer of 50% Al and 50% Tc", "family": "dipole layers between amorphous silica and largely crystalline hafnia", "design": {"dopant": "Tc", "codopant": "Al", "share": 50}, "added_cations_1e14_per_cm2": {"Al": 3.63, "Tc": 3.63}, "method": "Learned potentials made this structure. NEP89 quenched the two films, and PET-MAD relaxed them, and then, with every mass set to 25 u, melted the middle of the stack at 5000 K, held it at 3200 K for 4.5 ps, cooled it to 1400 K in 9 ps and then to 100 K, and relaxed it. r²SCAN at 500 eV (PAW, Γ point, dipole correction) then relaxed it for up to 12 steps, towards 0.12 eV/Å. Atoms tagged 0 stayed where the potentials put them, and those tagged 2 moved as one body. The undoped stacks' and crystalline oxides' values were calculated beforehand in the DFT code, with the same PAW files. A threshold shift is the vacuum step of a blank, which is the same stack with a layer of HfO₂, less this stack's. In trials with Tc alone, no chain of bonds joined the silica to the hafnia in 8 of 11 cells. The shift of such a cell is that of two separate faces with the oxide between them, and not of a bonded gate stack.", "check_against_measurements": "This method missed its check: for six elements, differences between mean shifts were 0.32 V off, where 0.25 was allowed and predicting no change gives 0.44. That supports a large change's direction, and not its size. The other quantities are unchecked. Measured with Al alone, in other stacks: +40 mV for each 10¹⁴/cm² (Suarez-Segovia et al., IEEE Electron Device Letters), and +0.12 V for 0.56 nm of its oxide (Zheng et al., IEEE Transactions on Electron Devices, 2022). No measured shift was compared for Tc.", "limits": "There is no silicon channel, gate metal or fixed charge, and the layer was put at the interface by hand. The potentials have no explicit long-range electrostatics. PET-MAD's energies favour large dipoles more than r²SCAN's do, so it probably exaggerates differences between layers. The slab's free faces can set its gap. The melt's height is fixed by an assumed volume for each oxide, which the added thickness mostly repeats.", "note": "This is one small glass. Its step scatters from glass to glass by 0.6 to 1.2 V, depending on the layer, so only the mean of many is a prediction. A state's shares are as the DFT code divides it among the atoms, and another division would give other shares.", "zero_of_the_shifts": "The blank only adds HfO₂ to HfO₂, which should shift nothing, yet its vacuum step lies 0.26 ± 0.05 V from that of the stack with no layer, for an unknown cause. So the zero of these shifts is unsure by about that much, and those from the blank were mostly more negative than the measured ones.", "r2SCAN": {"vacuum_step_hafnia_less_silica_eV": -2.705, "slab_gap_eV": 0.627, "highest_filled_state_shares": {"O": 0.95, "Si": 0.04, "Hf": 0.0, "Al": 0.01, "Tc": 0.0}, "lowest_empty_state_shares": {"O": 0.49, "Si": 0.0, "Hf": 0.02, "Al": 0.01, "Tc": 0.49}, "threshold_shift_V": 1.03, "largest_force_left_eV_per_angstrom": 0.053, "dopants": {"Al": {"effective_coordination_number": 4.15, "oxygen_bond_angstrom": 1.796, "share_of_its_oxygens_on_Si": 0.53, "share_of_its_oxygens_on_Hf": 0.35}, "Tc": {"effective_coordination_number": 3.88, "oxygen_bond_angstrom": 1.718, "share_of_its_oxygens_on_Si": 0.0, "share_of_its_oxygens_on_Hf": 0.38}}, "Si_O_Si_bridges": 44, "oxygens_on_one_Si": 8, "O_O_bonds": 0}, "structure_from_the_learned_potentials": {"cell_angstrom": [10.5, 10.5, 31.0], "elements": "O O O Si O O O Si Si Si O O O O Si O O O O O O O O O O Si Si O O O Si Si O Si O O Si O O O Si Si Si O Si O O Si O O O O O O O O Si O Si O O Si Si O Si O Si Si O Si O O O Hf O O Hf O O Hf O O O Hf O O Hf Hf Hf O O Hf Hf O O O Hf Hf O O O O O O O Hf O Hf Hf Hf O O O O O O O Hf O O Hf O O Hf O Hf O O O Hf Hf O Hf O O O O O O O O Hf Hf O O Al Tc Al O O O O O O O O Al O Al Tc O O Tc O O O O Tc O O O O", "tags": "1001110110101101100000101001101011100010000010100111001000101100001101112212211111121222211122112122221221111212122211112211211111112121122221211111111111111111111111111111", "positions_angstrom": [[8.417, 10.256, 12.297], [8.244, 7.063, 5.36], [1.873, 1.411, 7.179], [3.078, 3.855, 12.18], [3.96, 7.118, 12.787], [2.538, 6.384, 10.344], [1.326, 9.439, 7.448], [6.93, 6.448, 10.894], [9.812, 2.645, 9.804], [7.905, 9.722, 8.655], [7.075, 2.563, 12.559], [9.821, 8.393, 6.638], [7.997, 7.578, 11.433], [2.173, 2.654, 12.751], [4.308, 3.884, 6.568], [1.482, 0.254, 12.059], [5.704, 3.306, 10.335], [9.495, 9.501, 8.985], [7.973, 9.884, 5.445], [5.726, 4.216, 5.845], [7.394, 2.097, 5.712], [3.8, 10.243, 7.674], [9.576, 3.306, 16.88], [7.485, 3.846, 7.762], [7.357, 5.926, 9.433], [7.238, 3.66, 6.149], [0.405, 1.994, 6.929], [8.643, 1.813, 10.463], [6.765, 5.163, 11.884], [1.698, 5.361, 7.915], [4.907, 8.273, 11.914], [2.68, 9.256, 8.296], [3.179, 3.869, 10.566], [2.217, 9.508, 11.393], [0.691, 2.463, 10.656], [7.784, 0.582, 7.775], [1.443, 4.853, 6.385], [3.001, 4.612, 5.874], [4.637, 3.773, 12.679], [8.394, 4.509, 5.37], [8.338, 4.94, 8.62], [3.43, 1.327, 7.569], [1.965, 6.646, 8.854], [0.536, 7.417, 8.911], [7.532, 9.167, 11.583], [4.382, 4.26, 8.172], [9.371, 4.224, 9.641], [0.031, 8.687, 8.041], [7.431, 8.528, 7.617], [2.136, 9.623, 9.788], [3.833, 9.407, 11.58], [6.18, 9.016, 12.508], [0.649, 3.451, 6.292], [0.347, 5.81, 5.581], [7.11, 9.652, 10.05], [4.195, 2.248, 6.481], [9.213, 5.822, 5.896], [9.158, 5.789, 7.523], [6.11, 3.643, 11.897], [9.852, 1.128, 6.048], [8.572, 5.266, 14.782], [0.913, 1.802, 12.132], [8.248, 0.815, 6.221], [3.086, 7.684, 8.236], [8.273, 8.459, 6.202], [10.147, 2.132, 8.324], [2.504, 6.688, 11.924], [4.303, 3.352, 9.526], [3.798, 1.894, 9.041], [4.372, 9.075, 16.224], [1.66, 8.075, 12.046], [5.479, 7.242, 10.779], [9.116, 1.107, 23.364], [5.193, 9.944, 24.065], [10.126, 7.998, 20.042], [3.919, 2.801, 25.262], [5.392, 6.265, 23.752], [7.026, 3.367, 18.31], [9.475, 7.998, 22.871], [3.315, 4.889, 21.299], [4.252, 2.466, 17.472], [9.858, 5.873, 21.638], [7.961, 0.25, 18.606], [2.812, 7.827, 25.009], [4.855, 6.218, 21.637], [1.024, 4.477, 23.569], [5.286, 2.731, 23.722], [7.746, 1.065, 24.9], [0.354, 6.474, 23.552], [1.697, 7.642, 18.094], [5.57, 0.456, 19.589], [6.747, 0.72, 21.281], [2.572, 4.48, 24.872], [3.373, 9.782, 25.457], [8.822, 3.842, 23.089], [7.139, 7.087, 22.632], [10.454, 2.676, 23.829], [1.064, 1.821, 20.252], [5.991, 8.213, 24.554], [6.841, 6.052, 25.25], [3.778, 4.384, 23.227], [6.306, 4.45, 23.345], [2.354, 5.782, 19.668], [8.706, 9.586, 24.863], [1.118, 8.422, 24.099], [3.403, 6.189, 17.934], [5.674, 9.268, 17.166], [4.998, 8.032, 20.856], [9.18, 4.022, 21.125], [7.967, 7.686, 24.424], [2.697, 1.187, 19.038], [9.115, 2.734, 25.382], [3.913, 5.179, 14.968], [1.441, 2.81, 25.434], [1.542, 6.236, 25.313], [1.096, 0.818, 23.894], [8.409, 9.838, 21.327], [8.409, 7.294, 21.11], [5.381, 2.251, 21.481], [4.724, 4.274, 19.822], [10.203, 9.915, 23.301], [3.846, 7.854, 23.351], [0.496, 10.498, 21.149], [4.384, 2.258, 19.686], [6.13, 0.122, 25.64], [6.312, 5.139, 18.822], [3.168, 8.561, 20.37], [2.741, 2.989, 20.773], [4.913, 6.818, 19.007], [1.582, 7.451, 20.416], [8.647, 2.263, 18.57], [7.767, 5.494, 20.214], [7.878, 4.378, 24.747], [5.639, 9.576, 21.997], [6.409, 1.003, 23.336], [1.942, 6.435, 22.062], [8.1, 2.222, 20.559], [6.64, 2.817, 25.23], [9.271, 6.11, 24.76], [3.796, 1.005, 23.386], [3.997, 6.093, 25.271], [9.582, 9.921, 19.704], [2.671, 1.201, 25.033], [0.198, 2.746, 21.794], [2.283, 5.253, 12.622], [2.98, 1.212, 17.274], [4.541, 3.701, 15.789], [8.47, 1.513, 12.174], [1.854, 4.679, 17.258], [1.488, 2.016, 16.613], [9.813, 9.037, 17.614], [6.121, 6.519, 14.644], [0.767, 4.035, 14.836], [3.264, 10.177, 16.586], [6.857, 8.371, 19.775], [10.113, 6.272, 16.886], [6.484, 9.741, 18.599], [3.774, 7.459, 16.404], [4.384, 7.008, 14.645], [7.644, 6.445, 15.512], [10.392, 1.006, 18.788], [0.935, 8.207, 15.432], [0.332, 7.812, 16.941], [6.108, 3.426, 15.311], [10.036, 1.892, 12.94], [10.187, 3.4, 19.447], [8.433, 7.925, 15.379], [0.742, 3.593, 16.428], [3.561, 2.494, 15.125], [4.785, 4.895, 17.279], [7.291, 6.088, 17.207], [4.623, 8.786, 14.667]]}, "structure_after_r2SCAN": {"cell_angstrom": [10.5, 10.5, 31.0], "elements": "O O O Si O O O Si Si Si O O O O Si O O O O O O O O O O Si Si O O O Si Si O Si O O Si O O O Si Si Si O Si O O Si O O O O O O O O Si O Si O O Si Si O Si O Si Si O Si O O O Hf O O Hf O O Hf O O O Hf O O Hf Hf Hf O O Hf Hf O O O Hf Hf O O O O O O O Hf O Hf Hf Hf O O O O O O O Hf O O Hf O O Hf O Hf O O O Hf Hf O Hf O O O O O O O O Hf Hf O O Al Tc Al O O O O O O O O Al O Al Tc O O Tc O O O O Tc O O O O", "tags": "1001110110101101100000101001101011100010000010100111001000101100001101112212211111121222211122112122221221111212122211112211211111112121122221211111111111111111111111111111", "positions_angstrom": [[8.367, 10.279, 12.341], [8.244, 7.063, 5.36], [1.873, 1.411, 7.179], [3.068, 3.889, 12.173], [3.928, 7.205, 12.796], [2.543, 6.406, 10.349], [1.326, 9.439, 7.448], [6.927, 6.455, 10.9], [9.806, 2.651, 9.795], [7.905, 9.722, 8.655], [7.063, 2.596, 12.581], [9.821, 8.393, 6.638], [7.972, 7.593, 11.464], [2.152, 2.702, 12.768], [4.308, 3.884, 6.568], [1.497, 0.291, 12.059], [5.684, 3.321, 10.359], [9.495, 9.501, 8.985], [7.973, 9.884, 5.445], [5.726, 4.216, 5.845], [7.394, 2.097, 5.712], [3.8, 10.243, 7.674], [9.327, 3.493, 16.832], [7.485, 3.846, 7.762], [7.366, 5.93, 9.45], [7.238, 3.66, 6.149], [0.405, 1.994, 6.929], [8.652, 1.813, 10.478], [6.745, 5.19, 11.908], [1.698, 5.361, 7.915], [4.895, 8.296, 11.867], [2.68, 9.256, 8.296], [3.169, 3.881, 10.563], [2.208, 9.541, 11.377], [0.681, 2.49, 10.664], [7.784, 0.582, 7.775], [1.443, 4.853, 6.385], [3.001, 4.612, 5.874], [4.618, 3.817, 12.706], [8.394, 4.509, 5.37], [8.338, 4.94, 8.62], [3.43, 1.327, 7.569], [1.965, 6.646, 8.854], [0.536, 7.417, 8.911], [7.514, 9.184, 11.595], [4.382, 4.26, 8.172], [9.362, 4.225, 9.649], [0.031, 8.687, 8.041], [7.431, 8.528, 7.617], [2.115, 9.639, 9.78], [3.827, 9.433, 11.54], [6.149, 9.018, 12.519], [0.649, 3.451, 6.292], [0.347, 5.81, 5.581], [7.11, 9.654, 10.06], [4.195, 2.248, 6.481], [9.213, 5.822, 5.896], [9.158, 5.789, 7.523], [6.09, 3.671, 11.913], [9.852, 1.128, 6.048], [8.454, 5.665, 15.039], [0.906, 1.83, 12.131], [8.248, 0.815, 6.221], [3.086, 7.684, 8.236], [8.273, 8.459, 6.202], [10.147, 2.132, 8.324], [2.488, 6.726, 11.916], [4.296, 3.354, 9.523], [3.798, 1.894, 9.041], [4.111, 9.296, 16.265], [1.646, 8.113, 12.046], [5.466, 7.239, 10.772], [8.903, 1.428, 23.399], [4.979, 10.264, 24.1], [9.735, 8.334, 19.92], [3.705, 3.122, 25.297], [5.178, 6.585, 23.787], [6.796, 3.816, 18.402], [9.265, 8.325, 22.871], [3.071, 5.177, 21.351], [3.997, 2.689, 17.532], [9.759, 6.288, 21.497], [7.661, 0.535, 18.688], [2.598, 8.147, 25.044], [4.615, 6.543, 21.666], [0.811, 4.798, 23.604], [5.072, 3.052, 23.757], [7.532, 1.385, 24.935], [0.141, 6.794, 23.587], [1.402, 7.87, 18.154], [5.262, 0.748, 19.627], [6.466, 1.023, 21.304], [2.358, 4.801, 24.906], [3.159, 10.102, 25.492], [8.639, 4.25, 23.124], [6.942, 7.37, 22.708], [10.24, 2.996, 23.864], [0.776, 2.183, 20.303], [5.778, 8.533, 24.589], [6.627, 6.372, 25.284], [3.565, 4.705, 23.261], [6.093, 4.77, 23.38], [1.978, 5.88, 19.657], [8.492, 9.906, 24.897], [0.904, 8.742, 24.134], [3.063, 6.438, 17.96], [5.392, 9.507, 17.233], [4.462, 8.372, 20.957], [8.92, 4.428, 21.143], [7.754, 8.006, 24.458], [2.392, 1.49, 19.089], [8.901, 3.055, 25.416], [3.785, 5.412, 14.988], [1.228, 3.131, 25.469], [1.329, 6.556, 25.348], [0.882, 1.139, 23.928], [8.089, 10.071, 21.316], [8.048, 7.738, 21.11], [5.136, 2.552, 21.52], [4.47, 4.555, 19.899], [9.99, 10.235, 23.335], [3.632, 8.175, 23.385], [0.156, 10.893, 21.224], [4.092, 2.549, 19.741], [5.916, 0.442, 25.675], [6.002, 5.535, 18.953], [2.575, 8.694, 20.509], [2.493, 3.261, 20.871], [4.455, 7.14, 19.093], [1.049, 7.447, 20.44], [8.341, 2.603, 18.63], [7.47, 5.868, 20.315], [7.665, 4.698, 24.782], [5.312, 9.896, 22.017], [6.196, 1.323, 23.37], [1.74, 6.659, 22.123], [7.838, 2.531, 20.609], [6.426, 3.137, 25.265], [9.057, 6.431, 24.794], [3.582, 1.325, 23.421], [3.784, 6.413, 25.306], [9.335, 10.29, 19.733], [2.458, 1.521, 25.068], [-0.065, 3.143, 21.817], [2.286, 5.296, 12.628], [2.731, 1.422, 17.341], [4.356, 3.955, 15.861], [8.45, 1.536, 12.18], [1.421, 4.936, 17.022], [1.26, 2.17, 16.561], [9.767, 9.629, 17.548], [5.971, 6.76, 14.664], [0.398, 4.016, 14.649], [2.99, 10.378, 16.661], [6.455, 8.624, 19.855], [9.535, 6.81, 17.237], [6.179, 10.0, 18.671], [3.518, 7.676, 16.42], [4.221, 7.247, 14.652], [7.412, 6.821, 15.645], [10.106, 1.405, 18.837], [0.594, 8.249, 15.48], [0.029, 8.168, 17.046], [5.952, 3.697, 15.494], [10.029, 1.892, 12.948], [9.848, 3.793, 19.46], [8.1, 8.348, 15.501], [0.456, 3.693, 16.266], [3.438, 2.739, 15.142], [4.452, 5.134, 17.383], [6.873, 6.527, 17.304], [4.414, 9.023, 14.714]]}, "run_times": ["melt and quench of 2 cells with the learned potential PET-MAD, 64 runs (172 atoms): 3,551 to 6,414 s each on 4 vCPUs (AMD EPYC, Intel Xeon).", "r²SCAN relaxation, 128 runs (172 atoms): 168 to 1,793 s each on 16 vCPUs (AMD EPYC, Intel Xeon).", "HSE06 single point, 2 runs (172 atoms): 1,101 to 1,253 s each on 16 vCPUs (AMD EPYC, Intel Xeon)."]}